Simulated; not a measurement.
{"formula": "C10H8N4O3S", "space_group": "P2_1", "property": "orbital make-up of the electronic states", "method": {"name": "r²SCAN+rVV10, with Löwdin's projections of the states", "program": "our DFT code", "known_error": "In our tests on 61 crystals, our DFT code and VASP agreed within 0.05 eV on a centre and 1 point on a share nine times in ten, but another choice of orbitals often changes a share by 10 to 60% of itself, and typically moves a centre by 0.1 eV, or by 0.3 for an early metal's d and 0.7 for a metal's p."}, "notes": ["Our DFT code projects the states on free atoms' orbitals, made orthogonal by Löwdin's method, and our own script averages over energy, so counts and shares are approximate.", "A shell's centre is the mean energy of the middle 80% of its filled states, over all its element's atoms, and its marks are the means around their 10% and 90% points. Its count includes its share of the bonds, so a formally empty shell has one too.", "Energies are from the valence-band top, and states are counted down to −12 eV. A shell may have gaps between its marks, so its centre is a mean and needn't be a level. Weight in a distant band can pull a mark far out, and the centre too.", "The shares of the highest filled and the lowest empty state are means over any states that are degenerate with them. Those within 0.3 eV can differ, since a flatter band nearby can outweigh that state.", "The rest of the states lies in shells that aren't named, such as most elements' outer s, or in no orbital, as between the atoms.", "The remaining notes are on the crystal's structure and ground state.", "In a crystal of molecules, the gap in r²SCAN+rVV10 was typically 35 to 45% narrower than by G₀W₀ in our tests."], "caution": "Some of these results are doubtful; see the notes after them.", "values": {"filled_shells": {"C 2p": {"electrons_per_atom": 2.7, "centre_eV": -4.91, "lower_mark_eV": -9.9, "upper_mark_eV": -0.9}, "H 1s": {"electrons_per_atom": 0.7, "centre_eV": -5.64, "lower_mark_eV": -10.0, "upper_mark_eV": -2.9}, "O 2p": {"electrons_per_atom": 4.8, "centre_eV": -3.04, "lower_mark_eV": -6.5, "upper_mark_eV": -0.8}, "N 2p": {"electrons_per_atom": 3.5, "centre_eV": -5.05, "lower_mark_eV": -10.7, "upper_mark_eV": -0.8}, "S 3p": {"electrons_per_atom": 1.7, "centre_eV": -6.99, "lower_mark_eV": -11.6, "upper_mark_eV": -5.0}}, "shares_within_0.3_eV_of_the_valence_band_top_percent": {"C 2p": 50, "N 2p": 34, "O 2p": 14, "the rest": 1}, "shares_within_0.3_eV_of_the_conduction_band_bottom_percent": {"C 2p": 74, "N 2p": 11, "O 2p": 9, "S 3p": 1, "H 1s": 1, "the rest": 5}, "shares_of_the_highest_filled_state_percent": {"C 2p": 51, "N 2p": 31, "O 2p": 17, "the rest": 1}, "shares_of_the_lowest_empty_state_percent": {"C 2p": 75, "N 2p": 10, "O 2p": 8, "the rest": 5}}, "structure": {"cell": {"a": 9.493, "b": 4.816, "c": 11.905, "beta": 105.6}, "sites": [["C", "2a", 0.0785, 0, 0.1655], ["C", "2a", 0.1024, 0.3168, 0.7998], ["C", "2a", 0.1376, 0.3829, 0.443], ["C", "2a", 0.1549, 0.2932, 0.3366], ["C", "2a", 0.2311, 0.586, 0.5032], ["C", "2a", 0.2659, 0.3981, 0.2907], ["C", "2a", 0.2855, 0.2969, 0.1793], ["C", "2a", 0.3403, 0.6982, 0.4581], ["C", "2a", 0.3586, 0.6037, 0.3531], ["C", "2a", 0.404, 0.3718, 0.8686], ["H", "2a", 0.0528, 0.2955, 0.4775], ["H", "2a", 0.1977, 0.0254, 0.0447], ["H", "2a", 0.2182, 0.6595, 0.5857], ["H", "2a", 0.3949, 0.4562, 0.9511], ["H", "2a", 0.3899, 0.5328, 0.8023], ["H", "2a", 0.4113, 0.8585, 0.5064], ["H", "2a", 0.445, 0.6821, 0.318], ["H", "2a", 0.5065, 0.2593, 0.8792], ["O", "2a", 0.2649, 0.9287, 0.9129], ["O", "2a", 0.2727, 0.0188, 0.7083], ["O", "2a", 0.3791, 0.3839, 0.135], ["N", "2a", 0.0259, 0.3199, 0.881], ["N", "2a", 0.0548, 0.4763, 0.7074], ["N", "2a", 0.0634, 0.0963, 0.2691], ["N", "2a", 0.1908, 0.0892, 0.1251], ["S", "2a", 0.2661, 0.1235, 0.8202]], "relaxed_in": "r²SCAN+rVV10", "starting_structure": "a measured one from the Crystallography Open Database"}, "ground_state": {"method": "r²SCAN+rVV10", "program": "our DFT code", "energy_above_hull_meV_per_atom": 245, "magnetic_order": "none"}, "notes_on_the_results": {"notes": ["What a shell has below the lowest energy that is counted, as in the 2s bands of N, O and F, is left out, so its count can be short. That limit may run through a band here, so the marks and centres of H 1s, N 2p and S 3p may depend on it."]}, "run_times": {"this_property": ["Our DFT code, r²SCAN+rVV10 single point with density of states (52 atoms, 45 k-points, 360-point k-mesh for the density of states): 2.4 min on 16 vCPUs (AMD EPYC)."]}}